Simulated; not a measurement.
{"formula": "Na2Mn2SnS6", "space_group": "C2/m", "property": "electric field gradients and quadrupole couplings", "method": {"name": "r²SCAN", "program": "dft", "known_error": "In our tests on 74 crystals, none a known magnet or with a U, 83 quadrupole couplings lay typically 10% from the measured ones, but small ones can be far off, and in four salts with nearly degenerate d orbitals Fe's Mössbauer splittings were mostly 1.6 to 3 times too large."}, "notes": ["The gradients are for atoms at rest. Vzz is the tensor's principal value of largest size. A coupling is the size of eQVzz/h, for the isotope's tabulated quadrupole moment Q (Stone, IAEA, INDC(NDS)-0833, 2021). A site's number counts its element's sites in the structure's order.", "Spin–orbit coupling is left out, which can move the gradients at and beside Sn. In our tests it moved some heavy elements' by next to nothing, and Bi's in Bi₂Se₃ by over half.", "The gradients are those of the magnetic state, whose order, uneven filling of the orbitals or slight distortion can give a site a gradient or an asymmetry that the structure's symmetry forbids. Where it makes a site's atoms differ, the largest is given. An NQR line leaves out the hyperfine field of that order, which would split it.", "The remaining notes are on the crystal's structure and ground state.", "r²SCAN can choose the wrong magnetic order, or give one to a crystal that really has none."], "caution": "Some of these results are doubtful; see the notes after them.", "values": {"sites": {"Na": {"Vzz_1e21_V_per_m2": -0.69, "asymmetry": 0.88, "Vzz_axis": "at 65° to its shortest bond (to S)", "isotope": "23Na", "quadrupole_coupling_size_MHz": 1.75, "highest_NQR_line_MHz": 0.98}, "Mn": {"Vzz_1e21_V_per_m2": 0.91, "asymmetry": 0.17, "isotope": "55Mn", "quadrupole_coupling_size_MHz": 7.26, "highest_NQR_line_MHz": 2.16}, "Sn": {"Vzz_1e21_V_per_m2": 10.4, "asymmetry": 0.2}, "S1": {"Vzz_1e21_V_per_m2": -3.15, "asymmetry": 0.56, "isotope": "33S", "quadrupole_coupling_size_MHz": 5.29, "highest_NQR_line_MHz": 2.78}, "S2": {"Vzz_1e21_V_per_m2": -6.56, "asymmetry": 0.84, "isotope": "33S", "quadrupole_coupling_size_MHz": 11.0, "highest_NQR_line_MHz": 6.12}}}, "structure": {"cell": {"a": 6.578, "b": 10.52, "c": 7.125, "beta": 108.86}, "sites": [["Na", "4g", 0, 0.1719, 0], ["Mn", "4h", 0, 0.3347, 0.5], ["Sn", "2c", 0, 0, 0.5], ["S", "4i", 0.2828, 0, 0.3049], ["S", "8j", 0.2127, 0.1767, 0.7089]], "relaxed_in": "r²SCAN", "starting_structure": "a calculated one from the Alexandria database"}, "ground_state": {"method": "r²SCAN", "program": "dft", "energy_above_hull_meV_per_atom": 12, "magnetic_order": "antiferromagnetic"}, "notes_on_the_results": {"notes": ["Where the asymmetry is near 1, Vzz's sign and axis say little.", "The remaining notes are on the crystal's structure and ground state.", "Without a U, the gap in r²SCAN of a compound with moments on an open d shell can be several times too narrow."]}, "run_times": {"this_property": ["r²SCAN single point with electric field gradients (22 atoms, 108 k-points, spin-polarised): 14 s on 16 vCPUs (AMD EPYC)."]}}